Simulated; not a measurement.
{"formula": "PoS", "space_group": "P1", "property": "Bader charges", "method": {"name": "r²SCAN+rVV10, with Bader's analysis of the density", "program": "our DFT code", "known_error": "In our tests on over 100 crystals, our DFT code's and VASP's mean charges of an element differed by 0.01 e in the median, and by about 0.3 e at most, in perchlorates, where our DFT code's match a calculation with all the electrons."}, "notes": ["Sites are numbered by element in the order of the structure's list, and are given only where an element's atoms differ by 0.05 e or more.", "A Bader charge is not an oxidation state: in a salt it's usually smaller, and in an alloy it also counts how the atoms share the space.", "Our own script averages the atoms' charges, and gives any maximum of the density on a bond between two like atoms of a non-metal or metalloid to those atoms.", "The values leave out spin–orbit coupling.", "The remaining notes are on the crystal's structure and ground state.", "Rough estimates, from structures that learned potentials relaxed, put some other structures of this formula higher, and DFT didn't calculate them.", "Nearly all the compounds of Po from which the hull is built are copies of like elements' compounds, so a missing competing phase is likelier than usual.", "The ground state's two gaps alone don't show whether spin–orbit coupling has inverted the bands.", "Without spin–orbit coupling, the gap in r²SCAN+rVV10 of a compound of Pb, Bi or Po can be far wider than the real one, as it is in PbTe and Bi₂Te₃.", "With spin–orbit coupling a gap in r²SCAN+rVV10 is usually too narrow, unless the bands are inverted, so it needn't be nearer the real one than the gap without."], "structure": {"cell": {"a": 4.104, "b": 4.424, "c": 10.712, "alpha": 88.86, "beta": 89.45, "gamma": 63.56}, "sites": [["Po", "1a", 0, 0, 0], ["Po", "1a", -0.0056, 0.984, 0.5287], ["Po", "1a", 0.6769, 0.6835, 0.3382], ["S", "1a", 0.4402, 0.2094, 0.6993], ["S", "1a", 0.4628, 0.1716, 0.1673], ["S", "1a", 0.6343, 0.8254, 0.8338]], "relaxed_in": "r²SCAN+rVV10", "starting_structure": "a guess, made by putting other elements into another crystal's structure, with its cell estimated from like compounds, by learned potentials and a fit to DFT's volumes"}, "values": {"mean_charges_e": {"Po": 0.49, "S": -0.49}, "charges_of_unlike_sites_e": {"Po1": 0.74, "Po2": 0.38, "Po3": 0.35, "S1": -0.37, "S2": -0.74, "S3": -0.36}, "mean_basin_volumes_Å3": {"Po": 32.7, "S": 25.3}}, "ground_state": {"method": "r²SCAN+rVV10", "program": "our DFT code", "energy_above_hull_meV_per_atom": 7, "magnetic_order": "none"}, "run_times": {"this_property": ["Our DFT code, r²SCAN+rVV10 single point with Bader charges (6 atoms, 216 k-points): 27 s on 16 vCPUs (Intel Xeon)."]}}